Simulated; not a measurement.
{"formula": "Pr2SnI2", "space_group": "P-3m1", "property": "effective masses", "method": {"name": "r²SCAN+rVV10 without spin–orbit coupling or phonons, as the bare bands' conductivity masses, averaged over each edge's carriers at 300 K", "program": "Our DFT code and BoltzTraP2 26.3.1", "known_error": "Our tests don't cover masses that fail their checks, or that are from a gap under 0.1 eV."}, "notes": ["Carrier masses, by BoltzTraP2 on our DFT code's bands in r²SCAN+rVV10 without spin–orbit coupling, whose gap is 0.05 eV. They are averaged over the carriers in all of a band edge's valleys at 300 K, with one relaxation time. The figures in these notes are only a guide, and aren't given as values.", "The remaining notes are on the crystal's structure and ground state.", "Pr is calculated as trivalent, with its 4f electrons held in the core, so their moment and levels are left out. Its PAW file is pslibrary's, regenerated with an added f projector that was set by agreement with VASP."], "caution": "Some of these results are doubtful; see the notes after them.", "structure": {"cell": {"a": 4.528, "c": 10.888}, "sites": [["Pr", "2d", "1/3", "2/3", 0.1637], ["Sn", "1a", 0, 0, 0], ["I", "2d", "1/3", "2/3", 0.655]], "relaxed_in": "r²SCAN+rVV10", "starting_structure": "a calculated one from the Alexandria database"}, "values": {"electron_mass_mₑ": null, "hole_mass_mₑ": null}, "ground_state": {"method": "r²SCAN+rVV10", "program": "our DFT code", "energy_above_hull_meV_per_atom": 0, "magnetic_order_without_4f_moments": "none"}, "notes_on_the_results": {"notes": ["Electrons, whose edge lies at M: 0.19 mₑ in the ab plane and 0.86 along c, with a harmonic mean of 0.25. Their density-of-states mass, with all bands and valleys, is 0.89 mₑ. At the edge's own wavevector, the next band lies 2.11 eV higher. Among the states within 0.1 eV of the edge, that vertical distance falls to about 1.96 eV.", "Holes, whose edge lies at Γ: 0.58 mₑ in the ab plane and 6.52 along c, with a harmonic mean of 0.84. Their density-of-states mass, with all bands and valleys, is 1.67 mₑ. Two bands meet at the edge, to within 5 meV.", "With a gap under 0.1 eV the masses are unsure, since a slight error in the levels could close it, or change a light mass greatly.", "The remaining notes are on the crystal's structure and ground state.", "A further run in VASP shows that spin–orbit coupling may open, close or invert a gap in the ground state.", "In r²SCAN+rVV10, a gap as narrow as this crystal's is often half the real one, or less."]}, "run_times": {"this_property": ["Our DFT code, r²SCAN+rVV10 single point with band energies (5 atoms, 243 k-points, bands at 31 k-points): 12 s on 4 vCPUs (Intel Xeon).", "Our DFT code, r²SCAN+rVV10 single point with band energies, 5 runs (5 atoms, 243 k-points): from 7 s (bands at 150 k-points) to 13 s (bands at 320 k-points) on 16 vCPUs (Intel Xeon), summing to 50 s.", "BoltzTraP2, band interpolation and Boltzmann transport (5 atoms, 3 bands, 649 irreducible k-points): 13 s on 4 vCPUs (AMD EPYC).", "Together these used 15 vCPU-minutes."]}}